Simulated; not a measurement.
{"property": "XPS core-level shifts at a defect", "host": "α-quartz SiO₂", "formula": "SiO2", "space_group": "P3_221", "defect": "Al on a site of Si next to a vacancy of O", "symbol": "Al_Si–v_O(-1)", "charge": -1, "series": ["Core-level shifts of Al in α-quartz SiO₂", "Core-level shifts of the host's atoms around a guest on a site of Si next to a vacancy of O in α-quartz SiO₂"], "method": "Every value is calculated by DFT, and not measured, in the plane-wave PAW program VASP 6.6.1. The cell has 144 sites, on a lattice from r²SCAN in our DFT code, with one mean-value k-point, a cutoff of 410 eV and the PAW files Al_GW, O and Si_GW. The start is the lowest state of this charge in an earlier search of many sites, shapes and spins, in r²SCAN and HSE06. Its relaxation is in the meta-GGA r²SCAN, as a closed shell. That state's bonds, charges and core levels are used to choose at most three atoms, within 5.5 Å of the defect. On that structure, r²SCAN, the screened hybrid HSE06 and the GGA PBEsol give each one's binding energy as the difference of two total energies (ΔSCF), without and with a whole core hole. Its electron leaves the cell, the valence electrons relax, and the atoms and the other core electrons are held. The hole has no spin, and there is no spin–orbit coupling. Such an energy holds a constant of the PAW file, so only its shift is given, from a reference in the same supercell. Our own code aligns each cell with the perfect one by its far atoms' core levels, and takes out the potential of a charged defect's images, as Kumagai and Oba's point charges (Phys. Rev. B 89, 195205) in the crystal's calculated static permittivity. Bader charges are from critic2, with the smooth valence density summed in the whole density's basins, so they can differ from all-electron ones. The warm-ups start from neutral atoms' density, which in a charged cell draws a harmless warning from VASP's mixer (BRMIX).", "definitions": "A positive shift is to a higher binding energy. It's that between two peaks of one sample, with one Fermi level, in the limit of few defects. A defect that moves the Fermi level also moves all the peaks together, which isn't counted. A charged defect's own potential is counted, with no screening by free carriers or by a nearby defect of the other sign. The initial-state part is from the Kohn–Sham core level in the ground state, and the screening part is the rest, which is negative where the electrons screen the hole better than at the reference. The final state is the one that an SCF with a closed shell reached, and there are no satellites, widths or intensities. Few atoms lie beside a dilute defect, so a shift doesn't show that its peak could be seen. A small v is a vacancy.", "lab_check": "This method missed its lab check, whose mark was a mean miss of 25%. On 36 shifts of a host's atom with one or two known bonds changed, r²SCAN's mean miss was 0.63 eV, or 56% of the measured shifts' mean size (59% in HSE06 and 52% in PBEsol). Of the 34 that were measured at 0.3 eV or more, it gave 33 the right sign and 1 almost no shift, but it gave the smaller shift of Si–H in silicon the wrong sign. All are lines of O, C, Si, Ge or As, so no metal's line was checked, and none was measured at a lone defect in a bulk crystal. They are of the same bond at a surface, at an interface or in a film, where its strain, screening and charge differ. Our shift was too large in 13 of the 14 where our defect was charged (mostly O–H), and too small in 15 of the 22 where it was neutral. On 6 shifts between two forms of a guest, mostly in heavily doped or implanted samples, r²SCAN's mean miss was 2.55 eV (89%), with every sign right. Most of that miss is from two shifts in SiO₂ between forms of opposite charge, which it made about 2.5 times too large.", "known_error": "In our tests in r²SCAN, a cell about twice as large moved 35 shifts at 16 charged defects by a mean 0.02 eV (1.5% of their mean size) and at most 0.08, and 12 shifts at 6 neutral ones by a mean 0.04 eV (6%) and at most 0.15, at a deep defect in silicon. A cutoff of 600 eV with harder PAW files for the light elements moved 20 shifts by a mean 0.01 eV (0.7%). Like atoms' core levels in the perfect cells differ by up to 0.04 eV, and mostly by under 0.01, so a shift of under 0.1 eV means little. Searching 61 defects again, with three times the random moves, found a lower state at 7 of their 183 stable charges (4%).", "notes": ["In our tests on a few gas molecules, the frozen core of this PAW file for Al put two Al 2p shifts a mean 0.15 eV (12%) off all-electron ΔSCF's in PySCF.", "In our tests on a few gas molecules, the frozen core of this PAW file for Si made Si 2p shifts about 10% larger than all-electron ΔSCF's in PySCF with bonds to F or Cl, and about 20% with bonds to O."], "lines": [{"line": "Al 2p", "atom": "Al1", "which": "the defect's own Al", "neighbours_in_r²SCAN": "3 O at 1.73 to 1.75 Å and 1 Si at 2.51 Å", "Bader_charge_in_r²SCAN_e": 2.39, "against": "the line of Al_Si(-1) in the same crystal", "shift_eV": {"r²SCAN": -0.13, "HSE06": -0.09, "PBEsol": -0.08}, "agreement_between_methods": "The three methods don't settle the sign, as at least one is within 0.1 eV of zero. They span 0.05 eV.", "parts_in_r²SCAN_eV": {"initial_state": 0.28, "screening": -0.41}, "alignment_and_images_included_in_r²SCAN_eV": -0.02, "reference_sites_in_r²SCAN": [{"neighbours": "4 O at 1.73 Å", "Bader_charge_e": 2.49}]}, {"line": "O 1s", "atom": "O4", "which": "the O whose bonds the defect changes most, or one of several such, which is on or near a site of its own, 1.7 Å from the nearest part of the defect", "neighbours_in_r²SCAN": "1 Si at 1.58 Å and 1 Al at 1.74 Å", "Bader_charge_in_r²SCAN_e": -1.61, "against": "the line of O in the perfect crystal", "shift_eV": {"r²SCAN": -2.42, "HSE06": -2.44, "PBEsol": -2.35}, "agreement_between_methods": "The three methods agree on the sign. They span 0.09 eV, or 4% of their mean size.", "parts_in_r²SCAN_eV": {"initial_state": -2.17, "screening": -0.25}, "alignment_and_images_included_in_r²SCAN_eV": -0.76, "reference_sites_in_r²SCAN": [{"neighbours": "2 Si at 1.61 to 1.62 Å", "Bader_charge_e": -1.62}]}, {"line": "Si 2p", "atom": "Si2", "which": "the Si whose bonds the defect changes most, or one of several such, which is on or near a site of its own, 1.4 Å from the nearest part of the defect", "neighbours_in_r²SCAN": "3 O at 1.66 to 1.67 Å and 1 Al at 2.51 Å", "Bader_charge_in_r²SCAN_e": 1.78, "against": "the line of Si in the perfect crystal", "shift_eV": {"r²SCAN": -2.29, "HSE06": -2.25, "PBEsol": -2.11}, "agreement_between_methods": "The three methods agree on the sign. They span 0.18 eV, or 8% of their mean size.", "parts_in_r²SCAN_eV": {"initial_state": -1.77, "screening": -0.52}, "alignment_and_images_included_in_r²SCAN_eV": -0.76, "reference_sites_in_r²SCAN": [{"neighbours": "4 O at 1.61 to 1.62 Å", "Bader_charge_e": 3.23}]}], "structure_in_r²SCAN": {"shape": "One Al lies 0.31 Å from a 4-fold site of Si, with 3 O at 1.73 to 1.75 Å and 1 Si at 2.51 Å. A 2-fold site of O is empty, 1.33 Å from the Al.", "largest_force_eV_per_Å": 0.02, "triplet_above_the_closed_shell_at_this_structure_and_k_point_eV": 5.19, "nearest_and_most_shifted_atoms": {"columns": "atom, x, y and z (Å from the defect's middle), Bader charge (e), and initial-state shift (eV; Al 2p, O 1s and Si 2p) from its own site in the perfect crystal, or for one of the defect's own atoms from its reference", "rows": ["Al1 0.016 0.439 0.500 +2.39 +0.28", "Si2 0.803 -1.419 -0.998 +1.78 -1.77", "O3 -0.616 1.877 -0.214 -1.62 -2.13", "O4 1.546 0.854 1.213 -1.61 -2.17", "O5 -1.067 -0.017 1.790 -1.62 -2.09", "O6 -0.087 -2.633 -1.706 -1.63 -1.09", "O7 1.769 -0.938 -2.270 -1.62 -1.14", "O8 1.861 -2.205 0.008 -1.63 -1.23", "Si9 2.442 0.379 2.423 +3.22 -1.32", "Si10 -2.468 0.335 2.432 +3.22 -1.20", "Si11 -1.569 2.630 -1.212 +3.22 -1.30", "O12 -1.092 0.191 -3.578 -1.62 -0.62", "O13 2.453 1.550 -1.793 -1.62 -0.80", "Si14 2.349 0.402 -2.925 +3.23 -0.83", "O15 1.918 -1.004 3.100 -1.62 -0.90", "O16 -3.066 -2.193 0.018 -1.62 -0.59"]}, "references": {"Al_Si(-1)": "One Al lies on a 4-fold site of Si, with 4 O at 1.73 Å."}, "primitive_cell_Å": ["4.9192 0.0000 0.0000", "-2.4596 4.2602 0.0000", "0.0000 0.0000 5.4160"], "supercell_matrix": [[-2, 1, 0], [-2, -3, 0], [2, 1, 2]], "nearest_image_Å": 13}, "run_times": ["r²SCAN relaxation in VASP, with core levels and a triplet's single point (143 atoms): 770 s on 16 vCPUs (AMD EPYC).", "r²SCAN relaxation of the perfect cell in VASP, with core levels and Bader charges (144 atoms): 271 s on 16 vCPUs (Intel Xeon).", "r²SCAN relaxation in VASP, with core levels, a triplet's single point and Bader charges (144 atoms): 1,072 s on 16 vCPUs (AMD EPYC).", "r²SCAN single point in VASP, and its Bader charges in critic2, 3 runs (143 to 144 atoms): 150 to 195 s each on 16 vCPUs (AMD EPYC).", "r²SCAN single points without a core hole and with each, in VASP, from a semilocal warm-up, 4 runs (143 to 144 atoms): 248 to 761 s each on 16 vCPUs (AMD EPYC, Intel Xeon).", "HSE06 single point without a core hole, in VASP, from a semilocal warm-up, 3 runs (143 to 144 atoms): 608 to 873 s each on 16 vCPUs (AMD EPYC).", "HSE06 single point with a core hole, in VASP, from a semilocal warm-up, 6 runs (143 to 144 atoms): 518 to 1,044 s each on 16 vCPUs (AMD EPYC).", "PBEsol single points without a core hole and with each, in VASP, from a semilocal warm-up, 4 runs (143 to 144 atoms): 152 to 289 s each on 16 vCPUs (AMD EPYC).", "PBEsol single point without a core hole, in VASP, from a semilocal warm-up (144 atoms): 74 s on 16 vCPUs (Intel Xeon)."]}